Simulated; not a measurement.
{"formula": "NaBa2IO6", "space_group": "Fm-3m", "property": "lattice thermal conductivity", "of": {"temperature_K": 600}, "method": {"name": "the phonons' Boltzmann equation with three-phonon, four-phonon and isotope scattering, and wave-like tunnelling between branches, on forces from r²SCAN", "program": "The DFT code, phono3py 4.13 and FourPhonon 1.3, with our own scripts for the force constants", "known_error": "In our test of r²SCAN near 300 K on 7 crystals with such strongly damped phonons, it was typically a factor of 1.4 from the measured value, and mostly too low."}, "notes": ["The crystal is taken as perfectly ordered, and any mixing of its elements on one kind of site, as in a solid solution, would usually lower the conductivity, and greatly if their masses differ widely.", "The conductivity is a mean over directions, for the perfect lattice as it is at 0 K, whether or not that survives to this temperature.", "The force constants were fitted to the forces in 52 randomly displaced supercells, with Born charges found by perturbation theory with r²SCAN.", "The strongest bonds set the cubic forces' share, which says little of a loosely held atom.", "The carriers' medians are weighted by the heat that each mode carries, and that of the free path needn't be the product of the other two. These medians follow whichever modes still carry the heat, so more scattering can raise them.", "Branches are counted from the lowest at each wavevector.", "The phonons' mesh has 729 wavevectors, and a listed mode's share of the heat is that of all its equivalent wavevectors together. The modes nearest Γ also stand for the longer waves that the mesh misses, so their shares, and those of the lowest frequencies, depend on the mesh. The four-phonon rates are sampled at random, so the lifetime and share of a mode that is scattered mostly that way can be far off.", "Tunnelling between branches is in the conductivity, and is left out of the shares of the heat and of the medians.", "Wavevectors q are in the reciprocal axes of the conventional cell.", "The values leave out spin–orbit coupling.", "The remaining notes are on the crystal's structure and ground state.", "The gap in r²SCAN is typically 20 to 30% too narrow, by our tests."], "caution": "Some of these results are doubtful; see the notes after them.", "structure": {"cell": {"a": 8.344}, "sites": [["Na", "4a", 0, 0, 0], ["Ba", "8c", 0.25, 0.25, 0.25], ["I", "4b", 0.5, 0.5, 0.5], ["O", "24e", 0.2744, 0, 0]], "relaxed_in": "r²SCAN", "starting_structure": "a calculated one from the Materials Project"}, "values": {"conductivity_W_per_m_K": 1.8, "isotopically_pure_conductivity_W_per_m_K": 1.8, "conductivity_in_100_nm_grains_W_per_m_K": 1.6, "frequency_below_which_heat_is_carried_in_100_nm_grains_cm-1": {"50%": 68, "90%": 288}, "percent_of_heat_by_the_lowest_three_branches_in_100_nm_grains": 74, "lattice_thermal_diffusivity_mm2_per_s": 0.66, "isochoric_heat_capacity_MJ_per_m3_K": 2.67, "heat_carriers": {"median_free_path_nm": 9.0, "median_speed_km_per_s": 2.6, "median_lifetime_ps": 4.1, "percent_of_heat_capacity_that_carries_half_the_heat": 1.1}, "frequency_below_which_heat_is_carried_cm-1": {"50%": 62, "90%": 167}, "percent_of_heat_by_frequency_cm-1": {"0 to 50": 34, "50 to 100": 46, "100 to 150": 9, "150 to 200": 1, "200 to 250": 0, "250 to 300": 1, "300 to 350": 0, "350 to 400": 0, "400 to 450": 2, "450 to 500": 3, "over 500": 3}, "percent_of_heat_by_branch": {"1": 23, "2": 22, "3": 33, "4": 1, "5": 1, "6": 1, "7 to 30": 19}, "modes_that_carry_the_most_heat": [{"branch": 3, "at": "q = (2/9, 0, 0)", "equivalent_wavevectors": 6, "frequency_cm-1": 45, "speed_km_per_s": 4.8, "lifetime_ps": 12, "percent_of_heat": 7.7}, {"branch": 3, "at": "q = (1/3, 1/9, 1/9)", "equivalent_wavevectors": 24, "frequency_cm-1": 72, "speed_km_per_s": 4.2, "lifetime_ps": 5.2, "percent_of_heat": 7.3}, {"branch": 3, "at": "q = (1/9, 1/9, 1/9)", "equivalent_wavevectors": 8, "frequency_cm-1": 39, "speed_km_per_s": 4.9, "lifetime_ps": 6.4, "percent_of_heat": 5.9}, {"branch": 3, "at": "q = (2/9, 2/9, 0)", "equivalent_wavevectors": 12, "frequency_cm-1": 62, "speed_km_per_s": 4.4, "lifetime_ps": 4.9, "percent_of_heat": 4.2}, {"branch": 1, "at": "q = (2/9, 2/9, 0)", "equivalent_wavevectors": 12, "frequency_cm-1": 36, "speed_km_per_s": 2.7, "lifetime_ps": 11, "percent_of_heat": 3.6}, {"branch": 1, "at": "q = (1/9, 1/9, 1/9)", "equivalent_wavevectors": 8, "frequency_cm-1": 23, "speed_km_per_s": 2.9, "lifetime_ps": 10, "percent_of_heat": 3.2}, {"branch": 2, "at": "q = (1/9, 1/9, 1/9)", "equivalent_wavevectors": 8, "frequency_cm-1": 23, "speed_km_per_s": 2.9, "lifetime_ps": 10, "percent_of_heat": 3.2}, {"branch": 2, "at": "q = (1/3, 1/9, 1/9)", "equivalent_wavevectors": 24, "frequency_cm-1": 42, "speed_km_per_s": 2.6, "lifetime_ps": 4.4, "percent_of_heat": 2.5}], "heat_capacity_weighted_anharmonic_linewidth_percent_of_frequency": 7.6, "that_linewidth_without_four_phonon_scattering_percent": 1.3, "cubic_forces_at_classical_thermal_displacements_percent_of_harmonic": 20, "four_phonon_percent_of_heat_carrying_phonons_scattering": 37, "tunnelling_percent_of_conductivity": 15}, "ground_state": {"method": "r²SCAN", "program": "dft", "energy_above_hull_meV_per_atom": 0, "magnetic_order": "none"}, "notes_on_the_results": {"notes": ["The conductivity would be 171% higher without four-phonon scattering, and 1% lower in the relaxation-time approximation. The rise without four-phonon scattering is more than those collisions' share suggests, partly since it rests on modes with little other scattering, which are sampled coarsely.", "Our own correction for the longest sound waves, which phono3py's mesh samples poorly, gives 11% of the conductivity.", "The grains' walls are taken to scatter every phonon. The conductivity in grains includes 0.26 W/(m K) of tunnelling, which was calculated again with the walls' scattering added to the modes' widths.", "Tunnelling isn't calculated again for the mean values without four-phonon scattering and with one isotope of each element, but is held at 0.26 W/(m K).", "By the fitted force constants, the lowest optical mode at Γ is 71 cm⁻¹, with 100% of its kinetic energy on O; and the lowest mode of the waves that double the cell, at L, is 75 cm⁻¹, moving the atoms mostly across the wavevector, with 68% of its kinetic energy on Ba, 21% on I and 11% on O. A mode can be low because its atoms are heavy, so these shares needn't show which atom is held most loosely.", "At 600 K its phonons are strongly damped. Heat then also shifts their frequencies, which is left out, and can change the value by a third or more.", "A separate calculation of its harmonic spectrum, by frozen waves, found no imaginary mode at its own wavevectors."]}, "run_times": {"this_property": ["Drawing of randomly displaced supercells: 1 s on 4 vCPUs (AMD EPYC).", "r²SCAN single point, 32 runs: from 12 s (30 atoms, 9 k-points) to 30 s (40 atoms, 12 k-points) on 4 vCPUs (AMD EPYC), summing to 11 min.", "r²SCAN single point, 24 runs (50 atoms): from 6 s (2×2×2 k-mesh) to 14 s (12 k-points) on 16 vCPUs (AMD EPYC), summing to 3.8 min.", "r²SCAN DFPT permittivity and Born charges with their ground state (10 atoms, 4×4×4 k-mesh, further k-points of its own for the field's response): 17 s on 4 vCPUs (AMD EPYC).", "phono3py and FourPhonon, phonon Boltzmann transport with three-phonon scattering and randomly sampled four-phonon processes, after a fit of force constants to given forces (10 atoms, 729 three-phonon q-points): 40 s on 16 vCPUs (AMD EPYC).", "Together these used 1.9 vCPU-hours."]}}